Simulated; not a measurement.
{"formula": "Sr2AgAs", "space_group": "Amm2", "property": "optical response and colour of a metal", "method": {"name": "r²SCAN+rVV10", "program": "dft", "known_error": "In our tests on 21 metals, its reflectance near 633 nm missed the measured one by 4 percentage points in the median, but by 19 to 28 in copper, TiN and AuAl₂, and in an earlier test by 38 in VN."}, "notes": ["The spectrum is that of independent particles, without local fields or spin–orbit coupling. The free electrons' damping isn't calculated, but taken as 0.1 eV. The transitions between bands are smeared by 0.1 eV, and their lifetimes, which would smooth peaks and dips, are left out.", "A reflectance is a flat surface's at normal incidence, and the colour is that of its mirror reflection in daylight. They and ε are means over polarisations. The film is free-standing and has that mean ε, and the sunlight is AM1.5G. The sphere is far smaller than the wavelength, and a value for a range is a mean over photon energy. The dip is the lowest clear local minimum from 390 to 750 nm, and its place is only rough.", "r²SCAN+rVV10 puts the filled d bands of Ag too high, so any transitions from them begin too low, in a true metal by some tenths of an eV."], "caution": "Some of these results are doubtful; see the notes after them.", "values": {"unscreened_plasma_energy_of_free_electrons_eV": null, "polarisation_of_plasmon_and_onset": "none, as they are those of the mean ε", "lowest_plasmon_eV": null, "interband_onset_eV": null, "reflectance_percent": {"450 nm": 35, "550 nm": 39, "633 nm": 43, "650 nm": 41}, "permittivity_at_633_nm": {"ε1": 12, "ε2": 16}, "dip_in_reflectance": {"wavelength_nm": 420, "reflectance_percent": 33}, "interband_ε2": {"0.5 eV": 17, "0.75 eV": 8.7, "1 eV": 6.4, "1.25 eV": 5.3, "1.5 eV": 7.6, "2 eV": 17, "3 eV": 8.6, "5 eV": 5.5}, "colour_CIELAB": {"L*": 69, "a*": 4, "b*": 6, "C*": 8}, "sunlight_absorbed_by_an_opaque_piece_percent": 63, "daylight_through_a_10_nm_film_percent": 36, "width_of_hyperbolic_range_eV": 0.0, "absorption_of_a_small_sphere_in_water_um2_per_um3": {"400 to 700 nm": 14, "700 to 1350 nm": 4.9}, "mean_interband_ε2_from_800_to_2500_nm": 8.0}, "structure": {"cell": {"a": 4.568, "b": 4.344, "c": 11.686}, "sites": [["Sr", "2a", 0, 0, 0], ["Sr", "2b", 0.5, 0, 0.2749], ["Ag", "2a", 0, 0, 0.7092], ["As", "2b", 0.5, 0, 0.5569]], "relaxed_in": "r²SCAN+rVV10", "starting_structure": "a calculated one from the Alexandria database"}, "ground_state": {"method": "r²SCAN+rVV10", "program": "dft", "energy_above_hull_meV_per_atom": 111, "magnetic_order": "none"}, "notes_on_the_results": {"notes": ["In this method it is a semimetal, whose few free carriers depend on how the Fermi level is smeared. Their plasma energy comes out about 0.7 eV (0.6 along a, 0.9 along b and 0.5 along c), which is too rough to count as a value, and the plasmon gets none either.", "Up to 8 eV, the mean ε₂ of the transitions between bands has local peaks of 17 at 2.0 eV and 10 at 3.4 eV. It is already over 1 at 0.3 eV, the lowest energy that is looked at, so no onset is given.", "At 633 nm, by axis, ε is 14 + 24i along a, 8.8 + 6.0i along b and 12 + 18i along c. Depending on the polarisation, it reflects 52% along a, 30% along b and 46% along c, a contrast of 22 points.", "The absorption of a small sphere of it in water has no strong, clear peak between 0.5 and 5 eV, but rises to 71 μm² per μm³ by 5 eV. The sphere's plasmon needs ε₁ near −3.5 and a small ε₂.", "From 4.41 eV to 5.39 eV, ε₁ is negative for one polarisation and positive for another, and that is the widest of several such stretches. But to count as hyperbolic it has to be larger in size than ε₂ in both, and no such range is 0.05 eV wide. Within that stretch it comes nearest at 4.76 eV, where ε is −1.5 + 6.0i along a, 0.56 + 6.4i along b and 1.2 + 4.9i along c.", "The remaining notes are on the crystal's structure and ground state.", "The ground state's bands, in r²SCAN+rVV10, touch or overlap only slightly, and that functional can close a real gap."]}, "run_times": {"this_property": ["r²SCAN+rVV10 single point with independent-particle optics (4 atoms, 480 k-points, 120-point k-mesh for the optics, 70 bands, k·p interpolation between the k-points): 27 s on 4 vCPUs (AMD EPYC)."]}}